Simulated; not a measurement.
{"molecule": "MnCp(CO)2(PF3)", "what": "How dicarbonyl(cyclopentadienyl)(trifluorophosphine)manganese ionises, takes up an electron and breaks into ions, in the gas", "formula": "C7H5F3MnO2P", "ligands": {"Cp": "cyclopentadienyl", "CO": "carbonyl", "PF3": "trifluorophosphine"}, "about": "Each species is calculated as one molecule in vacuum, in its lowest form found. Molecules are chosen to fill series, and some have never been made.", "series": ["The ions of MnCp(CO)2L (L neutral), in the gas", "Ions by the loss of Cp from MnCp(CO)2L (L neutral), in the gas", "Ions by the loss of CO from MnCp(CO)2L (L neutral), in the gas", "Ions by the loss of L from MnCp(CO)2L (L neutral), in the gas"], "method": {"program": "PySCF 2.15.1, with density fitting. Our own code converges most of its orbitals, by direct minimisation, moves the atoms, and does some of its sums in a faster order.", "structures": "Relaxed in ωB97X-D3(BJ) and def2-TZVP (def2-SVP on C and H past 12 atoms), with core potentials beyond Kr, and with diffuse s and p functions for an anion. Differences of its forces gave the harmonic vibrations. Hirshfeld's charges and spins rest on spherical, spin-restricted Hartree–Fock atoms in their ground configurations, with fractional fillings.", "search": "A neutral's shapes, conformers and spins were searched with the learned potential OrbMol-v2, and then with DFT. Each ion was relaxed in its likely spins, first in def2-SVP, from the neutral's structure, from forms that the potential proposed and, with up to 8 atoms, from stretched and bent ones. It's the lowest form that any start reached, even if its bonds changed. Other isomers weren't searched for, and may lie lower.", "energies": "Differences of single points on those structures, with all electrons and scalar relativity (X2C), in x2c-TZVPPall with diffuse s, p and d functions (on H, x2c-TZVPall with a diffuse s). Each electronic state is the lowest found in ωB97X-D3(BJ), and the other methods start from it. Open shells are unrestricted, and so is a singlet where that was found to lower it. The main method is ωB97M-V, whose VV10 term is added after convergence, and B2GP-PLYP is a double hybrid. Each species has the spin that is lowest in ωB97M-V, unless all three other functionals put another lower. PBE0, and r²SCAN more so, tend to spread a hole or an extra electron too widely, which makes such ions too stable. An anion counts only if it holds its electron, in ωB97M-V and at its own structure, since the energy of one that doesn't depends on the basis.", "shared_terms": "Every method's value includes the same spin–orbit shift, from two-component X2C with Boettger's screening, in a split-valence basis, with 30% exact and 70% non-collinear Slater exchange, whose spin part is scaled where a transition metal's spin would otherwise change. In tests that scaling itself lowered a state by up to 0.14 eV (2% of an ionisation energy), and which states had it isn't recorded. The shift can also miss much of a degenerate level's lowering, which matters most in small radicals of heavy metals. Adiabatic values and thresholds are for 0 K, with the same unscaled zero-point energies. Vertical ones have none. An affinity is positive where the anion lies below the neutral.", "neutrals_whose_search_was_refined_in_PBE0-D3(BJ)_in_dft": ["MnCp(CO)2(PF3)", "Cp", "MnCp(CO)(PF3)", "CO", "MnCp(CO)2", "PF3"]}, "checks_against_measurements": ["On 24 measured vertical ionisation energies of transition metals' compounds (d⁰ and d¹⁰ halides and oxides, metallocenes and two carbonyls), ωB97M-V is off by a mean of 0.22 eV (2.3%), which passes the limit of 5% that was set beforehand, as do its trends. It had no case like this one, so this counts as unchecked.", "On 23 measured adiabatic ionisation energies of transition metals' compounds (small oxides, carbonyls, Cp compounds and three monofluorides), ωB97M-V is off by a mean of 0.22 eV (2.9%), which passes the limit of 5% that was set beforehand, as do its trends. It had no case like this one, so this counts as unchecked.", "On 36 measured adiabatic electron affinities of transition metals' compounds (mostly oxides and carbonyls, with only two halides), ωB97M-V is off by a mean of 0.20 eV (9.8%), which passes the limit of 12% that was set beforehand, as do its trends. It had no case like this one, so this counts as unchecked.", "On 14 measured vertical detachment energies (two thirds of them of metal halides' closed-shell anions), ωB97M-V is off by a mean of 0.13 eV (2.7%), but that is too few to judge. It gave no value for 1 more. Its mean signed error is -2.0%, and its largest is 0.22 eV. Its differences between related molecules are 17% off, and 5 of the 5 that are clearly not zero have the right sign. The other methods' mean errors are PBE0-D3(BJ) 11.1% on 14, r²SCAN-D4 15.0% on 14, B2GP-PLYP-D3(BJ) 5.4% on 14, CCSD(T) 1.2% on 14.", "On 16 measured thresholds of dissociative ionisation (of halomethanes, three hydrides and three carbonyls), ωB97M-V is off by a mean of 0.25 eV (2.1%), which passes the limit of 3% that was set beforehand, as do its trends. It had no case like this one, so this counts as unchecked.", "Vertical affinities and the other thresholds have no check of their own."], "check_of_the_search": "120 of these molecules, of up to 25 atoms, were drawn at random and calculated again from other starts, with twice the search. Of 63 main-group ones, 59 kept their ionisation energies and adiabatic affinity within 0.05 eV (about 0.5% of an ionisation energy), and in 1 a value changed by over 0.2 eV or only one search found the ion. Of 57 with a transition metal, 54 kept their ionisation energies and adiabatic affinity within 0.05 eV (about 0.5% of an ionisation energy), and in none a value changed by over 0.2 eV or only one search found the ion.", "check_in_a_second_code": "Psi4 1.11 repeated ωB97M-V's single points for 56 small molecules drawn at random, from its own first guess and with no search for the electronic state. Of 99 adiabatic ionisation energies and affinities, 88 agree within 0.02 eV (about 0.2% of an ionisation energy, or 1% of an affinity), and 9 differ by over 0.1 eV. In 8 of those Psi4's total energies are the higher, as they would be if it stopped in a higher state. The median difference is 0.3 meV. ", "doubts": ["Some of these results are doubtful; see the notes after them."], "ionisation": {"vertical_ionisation_energy": {"eV": {"ωB97M-V": 7.94, "PBE0-D3(BJ)": 8.0, "r²SCAN-D4": 8.13, "B2GP-PLYP-D3(BJ)": 8.83}, "agreement": "They agree on its sign, and span 0.89 eV (11% of ωB97M-V's).", "of_which_eV": {"spin–orbit": 0.0}}, "adiabatic_ionisation_energy": {"eV": {"ωB97M-V": 7.42, "PBE0-D3(BJ)": 7.59, "r²SCAN-D4": 7.81, "B2GP-PLYP-D3(BJ)": 8.73}, "agreement": "They agree on its sign, and span 1.31 eV (18% of ωB97M-V's).", "of_which_eV": {"zero-point": -0.02, "spin–orbit": 0.0}}, "the_ion's_relaxation_from_the_neutral's_structure_in_ωB97M-V_eV": -0.51, "the_orbital_that_is_emptied_in_ωB97M-V": {"percent_on": {"Mn 3d": 69, "C 2p": 16, "O 2p": 12}, "rms_radius_Å": 1.5, "without_that_electron_it_is_a": "doublet"}}, "attachment": {"adiabatic_electron_affinity": {"eV": {"ωB97M-V": 0.32, "PBE0-D3(BJ)": 0.46, "r²SCAN-D4": 0.53, "B2GP-PLYP-D3(BJ)": -0.96}, "agreement": "They disagree on its sign, and span 1.49 eV (466% of ωB97M-V's).", "of_which_eV": {"zero-point": 0.15, "spin–orbit": 0.0}}, "anion's_vertical_detachment_energy": {"eV": {"ωB97M-V": 0.85, "PBE0-D3(BJ)": 1.03, "r²SCAN-D4": 0.98, "B2GP-PLYP-D3(BJ)": -0.21}, "agreement": "They disagree on its sign, and span 1.24 eV (146% of ωB97M-V's).", "of_which_eV": {"spin–orbit": 0.0}}, "the_extra_electron's_orbital_in_the_relaxed_anion_in_ωB97M-V": {"percent_on": {"Mn 3d": 59, "C 2p": 19, "P 3s": 8}, "rms_radius_Å": 1.7, "without_that_electron_it_is_a": "singlet"}, "notes": ["At the neutral's structure, MnCp(CO)2(PF3)⁻ isn't bound in these calculations, so no vertical affinity is given.", "With its dipole of 3.2 D in ωB97M-V, the neutral may hold an electron very weakly at its own structure, farther out than these bases reach."]}, "breaking": {"a_threshold_is": "The least energy that an electron has to bring, for two parts at rest in their lowest forms. An ion can appear later than that, since no barrier or rate of breaking is calculated, and attachment happens only at the molecule's resonances, which aren't calculated either. A negative threshold means that the step gives out energy. To break a bond into neutrals or an ion pair, an electron usually has to excite the molecule first, which can take several eV more than the energy given. Only the breaks that are listed were calculated, and another, such as one within a ligand or the loss of H2 or HX, may need less.", "breaks": [{"parts": [{"species": "Mn(CO)2(PF3)", "name": "dicarbonyl(trifluorophosphine)manganese", "spins": {"Mn(CO)2(PF3)": "quartet", "Mn(CO)2(PF3)⁺": "quintet", "Mn(CO)2(PF3)⁻": "triplet"}, "in_ωB97M-V_eV": {"adiabatic ionisation energy": 6.31, "adiabatic electron affinity": 1.39}}, {"species": "Cp", "name": "cyclopentadienyl radical", "spins": {"Cp": "doublet", "Cp⁺": "triplet", "Cp⁻": "singlet"}, "in_ωB97M-V_eV": {"adiabatic ionisation energy": 8.32, "adiabatic electron affinity": 1.78}}], "thresholds": [{"bond dissociation energy at 0 K": "MnCp(CO)2(PF3) → Mn(CO)2(PF3) + Cp", "eV": {"ωB97M-V": 4.78, "PBE0-D3(BJ)": 4.5, "r²SCAN-D4": 4.89, "B2GP-PLYP-D3(BJ)": 6.4}, "agreement": "They agree on its sign, and span 1.90 eV (40% of ωB97M-V's).", "of_which_eV": {"zero-point": -0.3, "spin–orbit": 0.0}}, {"dissociative ionisation": "e⁻ + MnCp(CO)2(PF3) → Mn(CO)2(PF3)⁺ + Cp + 2 e⁻", "eV": {"ωB97M-V": 11.09, "PBE0-D3(BJ)": 11.19, "r²SCAN-D4": 12.14, "B2GP-PLYP-D3(BJ)": 13.03}, "agreement": "They agree on its sign, and span 1.94 eV (17% of ωB97M-V's).", "of_which_eV": {"zero-point": -0.32, "spin–orbit": 0.0}, "dissociation_energy_of_MnCp(CO)2(PF3)⁺_into_these_in_ωB97M-V_eV": 3.67}, {"dissociative ionisation": "e⁻ + MnCp(CO)2(PF3) → Mn(CO)2(PF3) + Cp⁺ + 2 e⁻", "eV": {"ωB97M-V": 13.09, "PBE0-D3(BJ)": 12.75, "r²SCAN-D4": 13.09, "B2GP-PLYP-D3(BJ)": 14.59}, "agreement": "They agree on its sign, and span 1.84 eV (14% of ωB97M-V's).", "of_which_eV": {"zero-point": -0.22, "spin–orbit": 0.0}, "dissociation_energy_of_MnCp(CO)2(PF3)⁺_into_these_in_ωB97M-V_eV": 5.68}, {"dissociative attachment": "e⁻ + MnCp(CO)2(PF3) → Mn(CO)2(PF3)⁻ + Cp", "eV": {"ωB97M-V": 3.39, "PBE0-D3(BJ)": 2.95, "r²SCAN-D4": 3.05, "B2GP-PLYP-D3(BJ)": 5.37}, "agreement": "They agree on its sign, and span 2.42 eV (71% of ωB97M-V's).", "of_which_eV": {"zero-point": -0.31, "spin–orbit": 0.0}, "dissociation_energy_of_MnCp(CO)2(PF3)⁻_into_these_in_ωB97M-V_eV": 3.7}, {"dissociative attachment": "e⁻ + MnCp(CO)2(PF3) → Mn(CO)2(PF3) + Cp⁻", "eV": {"ωB97M-V": 2.99, "PBE0-D3(BJ)": 2.77, "r²SCAN-D4": 3.21, "B2GP-PLYP-D3(BJ)": 4.56}, "agreement": "They agree on its sign, and span 1.79 eV (60% of ωB97M-V's).", "of_which_eV": {"zero-point": -0.3, "spin–orbit": 0.0}, "dissociation_energy_of_MnCp(CO)2(PF3)⁻_into_these_in_ωB97M-V_eV": 3.31}, {"ion pair": "e⁻ + MnCp(CO)2(PF3) → Mn(CO)2(PF3)⁺ + Cp⁻ + e⁻", "eV": {"ωB97M-V": 9.3, "PBE0-D3(BJ)": 9.46, "r²SCAN-D4": 10.45, "B2GP-PLYP-D3(BJ)": 11.19}, "agreement": "They agree on its sign, and span 1.89 eV (20% of ωB97M-V's).", "of_which_eV": {"zero-point": -0.32, "spin–orbit": 0.0}}]}, {"parts": [{"species": "MnCp(CO)(PF3)", "name": "carbonyl(cyclopentadienyl)(trifluorophosphine)manganese", "spins": {"MnCp(CO)(PF3)": "triplet", "MnCp(CO)(PF3)⁺": "quartet", "MnCp(CO)(PF3)⁻": "doublet"}, "in_ωB97M-V_eV": {"adiabatic ionisation energy": 6.6, "adiabatic electron affinity": 1.47}}, {"species": "CO", "name": "carbon monoxide", "spins": {"CO": "singlet", "CO⁺": "doublet"}, "in_ωB97M-V_eV": {"adiabatic ionisation energy": 14.21}, "notes": ["No form of CO⁻ was found that holds its electron and lies less than 1 eV above CO, in ωB97X-D3(BJ) and without zero-point energy."]}], "thresholds": [{"bond dissociation energy at 0 K": "MnCp(CO)2(PF3) → MnCp(CO)(PF3) + CO", "eV": {"ωB97M-V": 1.9, "PBE0-D3(BJ)": 2.15, "r²SCAN-D4": 2.57, "B2GP-PLYP-D3(BJ)": 3.43}, "agreement": "They agree on its sign, and span 1.53 eV (81% of ωB97M-V's).", "of_which_eV": {"zero-point": -0.16, "spin–orbit": 0.0}}, {"dissociative ionisation": "e⁻ + MnCp(CO)2(PF3) → MnCp(CO)(PF3)⁺ + CO + 2 e⁻", "eV": {"ωB97M-V": 8.5, "PBE0-D3(BJ)": 8.82, "r²SCAN-D4": 9.59, "B2GP-PLYP-D3(BJ)": 10.44}, "agreement": "They agree on its sign, and span 1.94 eV (23% of ωB97M-V's).", "of_which_eV": {"zero-point": -0.16, "spin–orbit": 0.0}, "dissociation_energy_of_MnCp(CO)2(PF3)⁺_into_these_in_ωB97M-V_eV": 1.08}, {"dissociative ionisation": "e⁻ + MnCp(CO)2(PF3) → MnCp(CO)(PF3) + CO⁺ + 2 e⁻", "eV": {"ωB97M-V": 16.12, "PBE0-D3(BJ)": 16.12, "r²SCAN-D4": 16.4, "B2GP-PLYP-D3(BJ)": 17.45}, "agreement": "They agree on its sign, and span 1.33 eV (8% of ωB97M-V's).", "of_which_eV": {"zero-point": -0.16, "spin–orbit": 0.0}, "dissociation_energy_of_MnCp(CO)2(PF3)⁺_into_these_in_ωB97M-V_eV": 8.7}, {"dissociative attachment": "e⁻ + MnCp(CO)2(PF3) → MnCp(CO)(PF3)⁻ + CO", "eV": {"ωB97M-V": 0.44, "PBE0-D3(BJ)": 0.61, "r²SCAN-D4": 0.76, "B2GP-PLYP-D3(BJ)": 1.98}, "agreement": "They agree on its sign, and span 1.54 eV (350% of ωB97M-V's).", "of_which_eV": {"zero-point": -0.21, "spin–orbit": 0.0}, "dissociation_energy_of_MnCp(CO)2(PF3)⁻_into_these_in_ωB97M-V_eV": 0.75}, {"ion pair": "e⁻ + MnCp(CO)2(PF3) → MnCp(CO)(PF3)⁻ + CO⁺ + e⁻", "eV": {"ωB97M-V": 14.65, "PBE0-D3(BJ)": 14.59, "r²SCAN-D4": 14.59, "B2GP-PLYP-D3(BJ)": 16.0}, "agreement": "They agree on its sign, and span 1.41 eV (10% of ωB97M-V's).", "of_which_eV": {"zero-point": -0.2, "spin–orbit": 0.0}}]}, {"parts": [{"species": "MnCp(CO)2", "name": "dicarbonyl(cyclopentadienyl)manganese", "spins": {"MnCp(CO)2": "triplet", "MnCp(CO)2⁺": "quartet", "MnCp(CO)2⁻": "doublet"}, "in_ωB97M-V_eV": {"adiabatic ionisation energy": 6.55, "adiabatic electron affinity": 1.2}}, {"species": "PF3", "name": "phosphorus trifluoride", "spins": {"PF3": "singlet", "PF3⁺": "doublet", "PF3⁻": "doublet"}, "in_ωB97M-V_eV": {"adiabatic ionisation energy": 11.4, "adiabatic electron affinity": -0.36}}], "thresholds": [{"bond dissociation energy at 0 K": "MnCp(CO)2(PF3) → MnCp(CO)2 + PF3", "eV": {"ωB97M-V": 1.83, "PBE0-D3(BJ)": 1.94, "r²SCAN-D4": 2.27, "B2GP-PLYP-D3(BJ)": 3.35}, "agreement": "They agree on its sign, and span 1.52 eV (83% of ωB97M-V's).", "of_which_eV": {"zero-point": -0.14, "spin–orbit": 0.0}}, {"dissociative ionisation": "e⁻ + MnCp(CO)2(PF3) → MnCp(CO)2⁺ + PF3 + 2 e⁻", "eV": {"ωB97M-V": 8.38, "PBE0-D3(BJ)": 8.66, "r²SCAN-D4": 9.4, "B2GP-PLYP-D3(BJ)": 10.32}, "agreement": "They agree on its sign, and span 1.94 eV (23% of ωB97M-V's).", "of_which_eV": {"zero-point": -0.15, "spin–orbit": 0.0}, "dissociation_energy_of_MnCp(CO)2(PF3)⁺_into_these_in_ωB97M-V_eV": 0.96}, {"dissociative ionisation": "e⁻ + MnCp(CO)2(PF3) → MnCp(CO)2 + PF3⁺ + 2 e⁻", "eV": {"ωB97M-V": 13.23, "PBE0-D3(BJ)": 13.12, "r²SCAN-D4": 13.29, "B2GP-PLYP-D3(BJ)": 14.6}, "agreement": "They agree on its sign, and span 1.48 eV (11% of ωB97M-V's).", "of_which_eV": {"zero-point": -0.11, "spin–orbit": 0.0}, "dissociation_energy_of_MnCp(CO)2(PF3)⁺_into_these_in_ωB97M-V_eV": 5.81}, {"dissociative attachment": "e⁻ + MnCp(CO)2(PF3) → MnCp(CO)2⁻ + PF3", "eV": {"ωB97M-V": 0.63, "PBE0-D3(BJ)": 0.62, "r²SCAN-D4": 0.67, "B2GP-PLYP-D3(BJ)": 2.37}, "agreement": "They agree on its sign, and span 1.75 eV (278% of ωB97M-V's).", "of_which_eV": {"zero-point": -0.18, "spin–orbit": 0.0}, "dissociation_energy_of_MnCp(CO)2(PF3)⁻_into_these_in_ωB97M-V_eV": 0.95}, {"dissociative attachment": "e⁻ + MnCp(CO)2(PF3) → MnCp(CO)2 + PF3⁻", "eV": {"ωB97M-V": 2.19, "PBE0-D3(BJ)": 2.14, "r²SCAN-D4": 2.44, "B2GP-PLYP-D3(BJ)": 3.69}, "agreement": "They agree on its sign, and span 1.55 eV (71% of ωB97M-V's).", "of_which_eV": {"zero-point": -0.22, "spin–orbit": 0.0}, "dissociation_energy_of_MnCp(CO)2(PF3)⁻_into_these_in_ωB97M-V_eV": 2.51}, {"ion pair": "e⁻ + MnCp(CO)2(PF3) → MnCp(CO)2⁺ + PF3⁻ + e⁻", "eV": {"ωB97M-V": 8.74, "PBE0-D3(BJ)": 8.87, "r²SCAN-D4": 9.57, "B2GP-PLYP-D3(BJ)": 10.66}, "agreement": "They agree on its sign, and span 1.92 eV (22% of ωB97M-V's).", "of_which_eV": {"zero-point": -0.23, "spin–orbit": 0.0}}]}], "notes": ["In ωB97M-V the lowest dissociative ionisation here is e⁻ + MnCp(CO)2(PF3) → MnCp(CO)2⁺ + PF3 + 2 e⁻, at 8.38 eV. It's the lowest in the other methods too.", "In ωB97M-V the lowest dissociative attachment here is e⁻ + MnCp(CO)2(PF3) → MnCp(CO)(PF3)⁻ + CO, at 0.44 eV. Another is lower in r²SCAN-D4."]}, "structures": [{"species": "MnCp(CO)2(PF3)", "spin": "singlet", "in_ωB97X-D3(BJ)": {"parts": [{"part": "Mn", "count": 1, "Hirshfeld_charge_e": -0.05}, {"part": "Cp", "count": 1, "distances_Å": {"Mn–C": [2.126, 2.128, 2.128, 2.13, 2.13]}, "Hirshfeld_charge_e": 0.12}, {"part": "CO", "count": 2, "distances_Å": {"Mn–C": 1.792}, "Hirshfeld_charge_e": -0.05}, {"part": "PF3", "count": 1, "distances_Å": {"Mn–P": 2.074}, "Hirshfeld_charge_e": 0.02}], "angles_degrees": {"C–Mn–C": [94], "C–Mn–Cp": [123], "C–Mn–P": [92], "Cp–Mn–P": [123]}, "zero_point_energy_eV": 3.142, "atoms_Å": "Mn 0.000 0.000 0.000; C -0.640 1.965 0.508; C -1.640 1.020 0.898; C -1.065 0.129 1.840; C 0.298 0.513 2.043; C 0.551 1.650 1.224; H -0.766 2.785 -0.197; H -2.664 0.984 0.529; H -1.572 -0.708 2.318; H 1.010 0.033 2.713; H 1.493 2.194 1.164; C -0.882 -0.128 -1.555; O -1.483 -0.170 -2.533; C 0.172 -1.776 0.176; O 0.270 -2.908 0.339; F 2.230 -0.833 -2.104; P 1.833 0.158 -0.958; F 2.200 1.493 -1.700; F 3.155 0.046 -0.116"}}, {"species": "MnCp(CO)2(PF3)⁺", "spin": "doublet", "⟨S²⟩_in_ωB97M-V": 0.76, "spins_relaxed": ["doublet", "quartet", "sextet"], "starts_relaxed": {"by the learned potential": 78, "by DFT": 6}, "in_ωB97X-D3(BJ)": {"parts": [{"part": "Mn", "count": 1, "Hirshfeld_charge_e": 0.06, "Hirshfeld_spin": 0.9}, {"part": "Cp", "count": 1, "distances_Å": {"Mn–C": [2.11, 2.116, 2.139, 2.146, 2.162]}, "Hirshfeld_charge_e": 0.39, "Hirshfeld_spin": 0.01}, {"part": "CO", "count": 1, "distances_Å": {"Mn–C": 1.904}, "Hirshfeld_charge_e": 0.16, "Hirshfeld_spin": 0.05}, {"part": "CO", "count": 1, "distances_Å": {"Mn–C": 1.893}, "Hirshfeld_charge_e": 0.15, "Hirshfeld_spin": 0.04}, {"part": "PF3", "count": 1, "distances_Å": {"Mn–P": 2.181}, "Hirshfeld_charge_e": 0.24, "Hirshfeld_spin": -0.01}], "angles_degrees": {"C–Mn–C": [102], "C–Mn–Cp": [125], "C–Mn–P": [88], "Cp–Mn–P": [119]}, "zero_point_energy_eV": 3.124, "atoms_Å": "Mn 0.000 0.000 0.000; C -1.113 -0.290 1.776; C -1.088 -1.513 1.050; C -1.719 -1.294 -0.209; C -2.129 0.063 -0.264; C -1.746 0.697 0.960; H -0.724 -0.134 2.783; H -0.656 -2.455 1.392; H -1.860 -2.036 -0.995; H -2.668 0.531 -1.090; H -1.942 1.733 1.235; C 1.051 -1.083 -1.160; O 1.647 -1.755 -1.844; C 1.329 0.960 0.947; O 2.096 1.534 1.543; F -0.376 1.156 -2.955; P 0.070 1.553 -1.529; F -0.802 2.809 -1.308; F 1.436 2.203 -1.836"}}, {"species": "MnCp(CO)2(PF3)⁻", "spin": "doublet", "⟨S²⟩_in_ωB97M-V": 0.79, "spins_relaxed": ["doublet", "quartet"], "starts_relaxed": {"by the learned potential": 30, "by DFT": 4}, "in_ωB97X-D3(BJ)": {"parts": [{"part": "Mn", "count": 1, "Hirshfeld_charge_e": -0.07, "Hirshfeld_spin": 0.93}, {"part": "Cp", "count": 1, "distances_Å": {"Mn–C": [2.252, 2.253, 2.303, 2.309, 2.428]}, "Hirshfeld_charge_e": -0.3, "Hirshfeld_spin": 0.14}, {"part": "CO", "count": 2, "distances_Å": {"Mn–C": 1.779}, "Hirshfeld_charge_e": -0.21, "Hirshfeld_spin": -0.06}, {"part": "PF3", "count": 1, "distances_Å": {"Mn–P": 2.113}, "Hirshfeld_charge_e": -0.21, "Hirshfeld_spin": 0.06}], "angles_degrees": {"C–Mn–C": [91], "C–Mn–Cp": [125], "C–Mn–P": [94], "Cp–Mn–P": [119]}, "zero_point_energy_eV": 2.991, "atoms_Å": "Mn 0.000 0.000 0.000; C -0.648 2.104 0.674; C -1.643 1.139 1.039; C -1.061 0.252 1.970; C 0.292 0.674 2.189; C 0.508 1.871 1.463; H -0.789 2.926 -0.030; H -2.656 1.080 0.639; H -1.543 -0.614 2.424; H 1.008 0.191 2.857; H 1.453 2.410 1.386; C -0.859 -0.149 -1.551; O -1.440 -0.202 -2.561; C 0.144 -1.768 0.131; O 0.245 -2.923 0.267; F 2.288 -0.839 -2.034; P 1.894 0.228 -0.909; F 2.342 1.496 -1.805; F 3.326 0.130 -0.161"}}], "notes_on_the_results": {"doubts": ["ωB97M-V lies 0.32 eV outside the other functionals' range for e⁻ + MnCp(CO)2(PF3) → MnCp(CO)(PF3)⁺ + CO + 2 e⁻, so the main value is unsure. In smaller compounds of transition metals where it did so, CCSD(T) usually lay towards the others.", "The double hybrid lies 1.98 eV outside the other functionals' range for e⁻ + MnCp(CO)2(PF3) → Mn(CO)2(PF3)⁻ + Cp (and over 0.6 eV for the vertical ionisation energy, the adiabatic ionisation energy, the anion's vertical detachment energy, the adiabatic electron affinity and 16 more thresholds). Either side may be wrong, as where one determinant describes a species badly.", "In the reference determinant of B2GP-PLYP-D3(BJ), MnCp(CO)2(PF3)⁻ is a mixture of spins (⟨S²⟩ is 1.59, against 0.75 for a pure doublet), which makes B2GP-PLYP-D3(BJ) less sure.", "In the reference determinant of B2GP-PLYP-D3(BJ), Mn(CO)2(PF3) is a mixture of spins (⟨S²⟩ is 4.34, against 3.75 for a pure quartet), which makes B2GP-PLYP-D3(BJ) less sure.", "The quintet of Mn(CO)2(PF3)⁻ lies too close to its triplet to be sure of its spin.", "The methods disagree on the spin of Mn(CO)2(PF3)⁻: the singlet is lower in B2GP-PLYP-D3(BJ), by up to 0.28 eV. The relaxed Mn(CO)2(PF3)⁻ is taken as the triplet in every method.", "In ωB97M-V, Mn(CO)2(PF3)⁻ is a mixture of spins (⟨S²⟩ is 2.79, against 2.00 for a pure triplet), and no energy is corrected for that.", "The methods disagree on the spin of MnCp(CO)(PF3): the singlet is lower in B2GP-PLYP-D3(BJ), by up to 0.20 eV. The relaxed MnCp(CO)(PF3) is taken as the triplet in every method.", "In the reference determinant of B2GP-PLYP-D3(BJ), MnCp(CO)(PF3) is a mixture of spins (⟨S²⟩ is 2.24, against 2.00 for a pure triplet), which makes B2GP-PLYP-D3(BJ) less sure.", "The sextet of MnCp(CO)(PF3)⁺ lies too close to its quartet to be sure of its spin.", "In the reference determinant of B2GP-PLYP-D3(BJ), MnCp(CO)(PF3)⁻ is a mixture of spins (⟨S²⟩ is 1.65, against 0.75 for a pure doublet), which makes B2GP-PLYP-D3(BJ) less sure.", "The methods disagree on the spin of MnCp(CO)2: the singlet is lower in B2GP-PLYP-D3(BJ), by up to 0.07 eV. The relaxed MnCp(CO)2 is taken as the triplet in every method.", "In the reference determinant of B2GP-PLYP-D3(BJ), MnCp(CO)2 is a mixture of spins (⟨S²⟩ is 2.27, against 2.00 for a pure triplet), which makes B2GP-PLYP-D3(BJ) less sure.", "The sextet of MnCp(CO)2⁺ lies too close to its quartet to be sure of its spin.", "In the reference determinant of B2GP-PLYP-D3(BJ), MnCp(CO)2⁻ is a mixture of spins (⟨S²⟩ is 1.91, against 0.75 for a pure doublet), which makes B2GP-PLYP-D3(BJ) less sure."]}, "run_times": ["ωB97X-D3(BJ) relaxations of a neutral species, with its vibrations, and its single points in four functionals and with spin–orbit coupling, and its ions at that structure, its Hartree–Fock orbitals and its dipole in small fields, in PySCF, 2 runs (17 to 19 atoms): 1,930 to 3,112 s each on 16 vCPUs (AMD EPYC, Intel Xeon).", "search over the ions' shapes, conformers and spins, with the learned potential OrbMol-v2, 6 runs (4 to 19 atoms): 19 to 257 s each on 4 vCPUs (AMD EPYC).", "ωB97X-D3(BJ) relaxations of a cation, with its vibrations, and its single points in four functionals and with spin–orbit coupling, in PySCF, 2 runs (17 to 19 atoms): 2,526 to 4,092 s each on 16 vCPUs (AMD EPYC, Intel Xeon).", "ωB97X-D3(BJ) relaxations of an anion, with its vibrations, and its single points in four functionals and with spin–orbit coupling, in PySCF, 2 runs (17 to 19 atoms): 4,701 to 4,794 s each on 16 vCPUs (AMD EPYC).", "search over shapes, conformers and spins, with the learned potential OrbMol-v2 (9 atoms): 31 s on 4 vCPUs (AMD EPYC).", "ωB97X-D3(BJ) relaxations of a neutral species, with its vibrations, and its single points in four functionals and with spin–orbit coupling, and its ions at that structure, its Hartree–Fock orbitals and its dipole in small fields, in PySCF, 2 runs (9 to 15 atoms): 2,609 to 3,047 s each on 8 vCPUs (AMD EPYC, Intel Xeon).", "ωB97X-D3(BJ) relaxations of a cation, with its vibrations, and its single points in four functionals and with spin–orbit coupling, in PySCF, 2 runs (9 to 15 atoms): 2,742 to 3,027 s each on 8 vCPUs (AMD EPYC).", "ωB97X-D3(BJ) relaxations of an anion, with its vibrations, and its single points in four functionals and with spin–orbit coupling, in PySCF, 2 runs (9 to 15 atoms): 3,055 to 5,486 s each on 8 vCPUs (AMD EPYC, Intel Xeon).", "ωB97X-D3(BJ) relaxations of a neutral species, with its vibrations, and its single points in four functionals and with spin–orbit coupling, and its ions at that structure, its Hartree–Fock orbitals and its dipole in small fields, in PySCF, 3 runs (2 to 10 atoms): 21 to 519 s each on 4 vCPUs (AMD EPYC).", "ωB97X-D3(BJ) relaxations of a cation, with its vibrations, and its single points in four functionals and with spin–orbit coupling, in PySCF, 3 runs (2 to 10 atoms): 26 to 537 s each on 4 vCPUs (AMD EPYC).", "ωB97X-D3(BJ) relaxations of an anion, with its vibrations, and its single points in four functionals and with spin–orbit coupling, in PySCF, 2 runs (4 to 10 atoms): 226 to 441 s each on 4 vCPUs (AMD EPYC).", "ωB97X-D3(BJ) relaxations of an anion, in PySCF (2 atoms): 14 s on 4 vCPUs (AMD EPYC)."]}